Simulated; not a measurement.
{"formula": "PdSi3P2", "space_group": "P1", "property": "dielectric response", "method": {"name": "r²SCAN perturbation theory, at 0 K", "program": "dft"}, "notes": ["The indices and the reflectance, at normal incidence, hold well below the gap and above the vibrations, and the polarisability is by Clausius and Mossotti's relation. A single permittivity is a mean over directions, and the single index and the reflectance follow from the mean electronic permittivity. The principal indices are listed lowest first, and the birefringence is their spread.", "Tensors have x along a and y in the plane of a and b, and a Born tensor is that of the atom at its site's listed position, with a row for each direction of the field. An element's sites are numbered in the structure's order.", "The listed frequencies are harmonic, at Γ and transverse, with each degenerate set given once. Stability away from Γ wasn't calculated.", "The static permittivity is for a cell that keeps its shape, so it leaves out any part from a piezoelectric strain."], "caution": "Some of these results are doubtful; see the notes after them.", "structure": {"cell": {"a": 4.85, "b": 5.545, "c": 8.098, "alpha": 91.87, "beta": 93.23, "gamma": 108.1}, "sites": [["Pd", "1a", 0, 0, 0], ["Pd", "1a", 0.1436, 0.2787, 0.4409], ["Si", "1a", 0.2051, 0.736, 0.8371], ["Si", "1a", 0.32, 0.0296, 0.2464], ["Si", "1a", 0.4994, 0.3067, 0.6749], ["Si", "1a", 0.7111, 0.6155, 0.111], ["Si", "1a", 0.8085, 0.2443, 0.1962], ["Si", "1a", 0.8124, 0.8882, 0.5132], ["P", "1a", 0.3404, 0.4058, 0.921], ["P", "1a", 0.4399, 0.6766, 0.3257], ["P", "1a", 0.6425, 0.9798, 0.7578], ["P", "1a", 0.9401, 0.5543, 0.6038]], "relaxed_in": "r²SCAN", "starting_structure": "a calculated one from the Alexandria database"}, "values": {"static_permittivity": 22.7, "electronic_permittivity": 20.6, "ionic_permittivity": 2.08, "refractive_index": 4.54, "principal_refractive_indices": [4.332, 4.549, 4.716], "birefringence": 0.384, "reflectance_below_the_gap": 0.408, "electronic_polarisability_Å3_per_formula_unit": 21.4, "static_permittivity_tensor": [[22.2, -1.0, 0.1], [-1.0, 22.5, 1.1], [0.1, 1.1, 23.3]], "electronic_permittivity_tensor": [[19.7, -1.2, 0.1], [-1.2, 20.7, 1.0], [0.1, 1.0, 21.2]], "born_charges_e": [{"site": "Pd1", "mean": -2.29, "tensor": [[-2.76, -0.12, 0.44], [-0.12, -1.99, -0.08], [0.11, -0.02, -2.12]]}, {"site": "Pd2", "mean": -2.35, "tensor": [[-2.86, -0.3, -0.03], [-0.18, -1.7, -0.29], [-0.08, 0.13, -2.5]]}, {"site": "Si1", "mean": 1.81, "tensor": [[1.65, 0.09, 0.4], [0.27, 2.06, 0.08], [0.46, -0.06, 1.72]]}, {"site": "Si2", "mean": 2.45, "tensor": [[2.69, -0.09, 0.26], [-0.51, 2.18, 0.24], [0.12, 0.1, 2.47]]}, {"site": "Si3", "mean": 1.54, "tensor": [[1.92, -0.09, -0.59], [-0.28, 1.26, -0.48], [-0.57, -0.52, 1.42]]}, {"site": "Si4", "mean": 1.61, "tensor": [[1.66, -0.35, -0.03], [-0.06, 1.52, 0.04], [-0.06, 0.11, 1.63]]}, {"site": "Si5", "mean": 0.84, "tensor": [[0.72, 0.56, 0.01], [0.2, 0.75, 0.01], [0.08, -0.13, 1.05]]}, {"site": "Si6", "mean": 2.19, "tensor": [[1.66, -0.01, 0.03], [0.28, 2.66, 0.22], [-0.06, 0.39, 2.26]]}, {"site": "P1", "mean": -1.29, "tensor": [[-0.95, 0.03, -0.07], [0.23, -1.39, 0.09], [-0.5, 0.34, -1.54]]}, {"site": "P2", "mean": -1.48, "tensor": [[-1.09, -0.31, -0.01], [0.15, -1.96, 0.1], [0.24, -0.19, -1.4]]}, {"site": "P3", "mean": -1.7, "tensor": [[-1.35, 0.39, -0.29], [-0.07, -1.73, 0.01], [-0.07, 0.25, -2.02]]}, {"site": "P4", "mean": -1.3, "tensor": [[-1.3, 0.2, -0.12], [0.12, -1.64, 0.05], [0.34, -0.4, -0.97]]}], "infrared_active_frequencies_cm-1": [135, 151, 157, 176, 178, 189, 202, 208, 222, 232, 247, 248, 263, 269, 274, 288, 298, 306, 325, 385, 388, 412, 420, 434, 441, 443, 453, 464, 471, 477, 482, 492, 497], "permittivity_that_each_adds": [0.0, 0.01, 0.02, 0.03, 0.01, 0.05, 0.13, 0.01, 0.29, 0.01, 0.11, 0.03, 0.06, 0.11, 0.03, 0.01, 0.02, 0.02, 0.21, 0.0, 0.01, 0.09, 0.05, 0.02, 0.05, 0.08, 0.02, 0.02, 0.04, 0.13, 0.09, 0.11, 0.2], "other_optical_frequencies_cm-1": [], "highest_polar_longitudinal_frequency_cm-1": 505}, "ground_state": {"method": "r²SCAN", "program": "dft", "energy_above_hull_meV_per_atom": 7, "magnetic_order": "none"}, "notes_on_the_results": {"notes": ["The k-mesh may be coarse for the vibrations. It wasn't refined further, since a small error in their forces would change the static permittivity by under 4%.", "The least direct gap is only 0.79 eV in r²SCAN, whose gaps are usually too narrow, so the electronic permittivity and the figures that grow with it may be too large. In our tests r²SCAN's ε∞ was 7% above measurement in GaAs, but 29% in Cu₂O, whose band edge has d states.", "Of the 2.08 that the ions add to the mean permittivity, 0.29 comes from the vibration at 222 cm⁻¹ (kinetic energy 60% Si, 20% P and 20% Pd), 0.21 from that at 325 cm⁻¹ (75% Si and 15% Pd) and 0.20 from that at 497 cm⁻¹ (60% Si and 40% P). The lowest vibration that adds 0.1 or more is at 202 cm⁻¹ (43% Si, 38% P and 19% Pd), and adds 0.13. The polar vibrations' mean frequency, weighted by what each adds and taken over inverse squares, is 297 cm⁻¹. That leaves out those under 189 cm⁻¹, which together add only 0.08.", "The lowest optical vibration's kinetic energy is 76% Pd, 14% Si and 10% P, and the highest one's 60% Si and 40% P.", "With so narrow a gap the electronic permittivity can be far off.", "The remaining notes are on the crystal's structure and ground state.", "In r²SCAN, a gap as narrow as this crystal's is often half the real one, or less."], "on_the_method": {"known_error": "In our tests against measurements, in r²SCAN, electronic permittivities over 5, in transition metals' compounds, were typically 16% too high (12 crystals), and static ones from 20 to 40 were 16% off (20, mostly measured at room temperature)."}}, "run_times": {"this_property": ["r²SCAN DFPT Γ-point phonons, permittivity and Born charges with their ground state (12 atoms, 192 k-points, further k-points of its own for the field's response): 3.1 min on 16 vCPUs (AMD EPYC)."]}}